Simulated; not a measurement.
{"fragment": "Rh(CH2CHCH)(CO)2", "formula": "RhC5H4O2", "face": "Rh(100)", "about": "Part of a network of reactions for the thermal atomic layer deposition of Rh on itself. The slab was cut from the crystal at rev-vdW-DF2's lattice (a = 3.811 Å), and is 7.6 Å thick, with its lowest 60% of atoms held. In rev-vdW-DF2 its surface energy is 14% above that of the lowest face that was tried, (111). In rev-vdW-DF2's tests of this slab with Cl, CO and an adatom, a finer k-mesh than the energies' moved an energy of adsorption by up to 0.01 eV (0.6%), a wider cell (where the site was the same) by 0.007 eV (0.4%), and more held layers by 0.02 eV (1.1%), where the percentages are of those energies' mean size.", "method": "Plane-wave PAW DFT. rev-vdW-DF2 made the structures and vibrations, from starts that learned potentials proposed, and r²SCAN+rVV10, optB88-vdW and RPBE are single points on those structures. optB88-vdW is close kin to rev-vdW-DF2, so their agreement shows little, and RPBE has no dispersion, so it binds large fragments too weakly. A star marks what is adsorbed. Each fragment is alone in its cell on a clean face, where a film that grows is crowded and rough. Energies are electronic, with no zero-point energy unless they say so. The slab is Rh80, with its lowest 48 atoms held, in a cell of 1.16 nm² by 25 Å, with a dipole correction. Its k-mesh is 2×2 shifted for structures and 3×3 for energies, which are extrapolated from a Gaussian smearing of 0.2 eV. Each energy had a search for lower electronic states. rev-vdW-DF2's also tested for a magnet, and the other methods have spin only where it found one. Free molecules and solids were relaxed in rev-vdW-DF2 too, in cells and meshes of their own, and each method has one cutoff for them and the slab. Atoms count as bonded within 1.22 times the sum of their covalent radii plus 0.1 Å, and hollows of different stacking aren't told apart. Wavenumbers are with the slab held still, so by the reduced mass the stretch of a bond to one of its atoms is too low, by up to about half where that atom is much the lighter.", "search": "The learned potential PET-MAD relaxed 112 starts, which were made by docking it at random sites. It then tried 96 changes to the lowest. Another learned potential relaxed 144 more starts. DFT relaxed 5 of the proposed structures.", "known_errors": ["Against 9 binding energies of H, O and small molecules on Ru, Rh and Ir, derived from measurements, the mean absolute error was 0.33 eV (29% of the mean size) in rev-vdW-DF2, 0.49 (43%) in r²SCAN+rVV10, 0.33 (29%) in optB88-vdW and 0.29 (25%) in RPBE. In rev-vdW-DF2, all of them were too strong. RPBE's error is mostly that of NH₃ and two alkanes, which it binds too weakly or not at all. In rev-vdW-DF2, 7 differences between them of over 0.2 eV (0.61 on average) were 25% off, and 100% had the right sign. So rev-vdW-DF2 missed our pass mark (0.2 eV and 25%, with differences under 50% off and 85% right in sign). Trends between faces are barely tested. No measured case had a halogen, a precursor or a large ligand, or was on Mo or a compound.", "In all 26 whole reactions that were checked against tabulated enthalpies (of metal halides, carbonyls and RuO₄), all four methods put the way from the gaseous precursor to the film too far uphill, by a mean 1.6 to 1.9 eV a molecule (47% to 57% of the mean size). Their spread doesn't show this error, and how it's shared among the steps is unknown.", "A random 75 early fragments were searched again, about three times as hard and from another seed. In rev-vdW-DF2 that found a state over 0.1 eV lower (3% of a mean formation energy) in 6 of them, by at most 0.8 eV. The larger ones among them had had about 50 to 65 starts on PET-MAD, where later ones have 112."], "first_starts_that_became_something_else_on_PET-MAD": {"Rh(CH2CHCH)(CO)* + CO*": 5, "Rh(CH2CHC)(CO)2* + H*": 4, "Rh(CO)2* + CH2CCH* + H*": 1, "Rh(CH2CHCHCO)(CO)*": 1, "others": 3}, "formation_energy_eV": {"reaction": "Rh(solid) + 5 CH4(g) + 2 H2O(g) → Rh(CH2CHCH)(CO)2* + 10 H2(g)", "rev-vdW-DF2": 4.23, "r²SCAN+rVV10": 4.63, "optB88-vdW": 4.1, "RPBE": 6.24, "range": "2.14 eV, 45% of their mean size (0.53 eV without RPBE)", "signs": "agree"}, "in_rev-vdW-DF2": {"bonded": "Rh to 4 Rh; C to 1 Rh (×5)", "bonds_to_the_slab_Å": {"Rh1–Rh(s)": [2.62, 2.63, 2.73, 2.74], "C2–Rh(s)": [2.05], "C4–Rh(s)": [2.23], "C6–Rh(s)": [2.12], "C9–Rh(s)": [1.93], "C11–Rh(s)": [1.97]}, "own_bonds_Å": {"Rh1–C2": 2.11, "C2–C4": 1.46, "C4–C6": 1.46, "Rh1–C9": 2.06, "C9–O10": 1.18, "Rh1–C11": 2.07, "C11–O12": 1.18}, "bader_charge_e": -0.51, "bader_charges_e": {"Rh1": 0.3, "C2": -0.26, "C4": -0.09, "C6": -0.12, "C9": 0.84, "O10": -1.08, "C11": 0.8, "O12": -1.08}, "work_function_eV": {"clean": 5.37, "with_it": 5.34}, "d_band_centre_of_the_bonded_atoms_when_clean_eV": -1.7, "largest_move_of_a_slab_atom_Å": 0.2, "wavenumbers_cm-1": "38 56 78 96 109 156 161 195 203 304 307 343 363 371 374 379 392 427 483 521 642 721 818 909 939 1029 1131 1174 1307 1380 1806 1826 2916 2925 2946 3013", "poses_and_their_eV_above_it_on_the_structures_mesh": [["Rh to 4 Rh; C to 1 Rh (×5)", 0.0], ["Rh to 4 Rh; C to 1 Rh (×4); C to 2 Rh", 0.0], ["Rh to 4 Rh; C to 1 Rh (×3); C to 2 Rh", 0.01], ["Rh to 4 Rh; C to 2 Rh (×2); H to 1 Rh; C to 1 Rh (×2)", 0.03], ["Rh to 4 Rh; C to 1 Rh (×3); C to 2 Rh", 0.07]], "structure_Å": "Rh1 0.00 0.00 1.88; C2 1.76 -1.17 1.98; H3 1.59 -2.12 2.53; C4 3.13 -0.69 2.08; H5 3.83 -1.34 2.63; C6 3.49 0.73 2.06; H7 4.45 0.96 2.55; H8 2.69 1.43 2.35; C9 -1.35 -1.56 2.04; O10 -1.59 -2.03 3.09; C11 -1.41 1.50 2.13; O12 -1.78 2.05 3.10; Rh(s) -1.57 -1.41 0.13; Rh(s) -1.59 1.42 0.17; Rh(s) 1.21 -1.41 0.02; Rh(s) 1.16 1.37 -0.04; Rh(s) 3.85 -1.34 0.08; Rh(s) 3.84 1.33 0.05"}, "run_times": ["a search for a fragment's poses with the learned potential PET-MAD (92 atoms): 1,692 s on 16 vCPUs (Intel Xeon).", "relaxations with a learned potential, and not DFT (92 atoms): 47 s on one shared H100.", "rev-vdW-DF2 relaxation of a slab, 6 runs (80 to 92 atoms): 67 to 1,745 s each on 16 vCPUs (AMD EPYC, Intel Xeon).", "rev-vdW-DF2 single point on a slab, with a search for lower electronic states, 4 runs (80 to 92 atoms): 36 to 563 s each on 16 vCPUs (AMD EPYC).", "r²SCAN+rVV10 single point on a slab, with a search for lower electronic states, 2 runs (80 to 92 atoms): 157 to 324 s each on 16 vCPUs (AMD EPYC).", "optB88-vdW single point on a slab, with a search for lower electronic states, 2 runs (80 to 92 atoms): 129 to 205 s each on 16 vCPUs (Intel Xeon).", "RPBE single point on a slab, with a search for lower electronic states, 2 runs (80 to 92 atoms): 122 to 153 s each on 16 vCPUs (Intel Xeon).", "rev-vdW-DF2 force constants of an adsorbate by finite differences in the DFT code, 2 runs (92 atoms): 823 to 1,627 s each on 16 vCPUs (AMD EPYC, Intel Xeon)."]}